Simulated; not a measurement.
{"formula": "RbFeSbF6", "space_group": "P1", "property": "refractive index and optical absorption", "method": {"name": "r²SCAN+U by independent particles, moved to HSE06's gap, without excitons, local fields, phonons or spin–orbit coupling", "program": "dft", "known_error": "We have no test on magnets, and in our tests on 54 other crystals with direct gaps over 1.2 eV, it missed the refractive index measured below the gap by 3% on average."}, "notes": ["In a magnet one shift for all transitions is crude, and those within an ion's own shell, which colour many such crystals, are missing. If p, d or f levels of Sb form a band edge, spin–orbit coupling mixes them, which can brighten a weak or forbidden transition, though not one that parity forbids, and can shrink the spread between polarisations.", "The onsets share the error of HSE06's gap. In our tests on 44 magnetic insulators of 3d metals, HSE06 missed the measured gap, mostly an edge of absorption, by 0.7 eV on average, and was usually too wide.", "Coordinates of k are in the reciprocal axes of the conventional cell.", "The remaining notes are on the crystal's structure and ground state.", "In our tests on five chlorides and bromides, the gap in r²SCAN with a U was up to 1.5 eV too narrow. We have tested no fluoride, whose gap may be several eV too narrow.", "r²SCAN+U can choose the wrong magnetic order, or give one to a crystal that really has none."], "caution": "Some of these results are doubtful; see the notes after them.", "values": {"refractive_index_at_long_wavelengths": 1.58, "electronic_permittivity": 2.49, "refractive_index_at_589_nm": 1.6, "refractive_index_at_589_nm_by_polarisation": {"at 25° from a": 1.55, "at 49° from b": 1.61, "at 13° from c": 1.63}, "birefringence_at_long_wavelengths": 0.075, "birefringence_at_589_nm": 0.082, "abbe_number": 37, "onset_of_direct_absorption_at_1_per_μm_eV": 4.23, "onset_above_band_gap_eV": 0.17, "onset_of_direct_absorption_at_10_per_μm_eV": 5.76, "direct_absorption_at_589_nm_per_μm": 0, "efficiency_of_an_ideal_solar_cell_0.5_μm_thick_by_direct_absorption_percent": 0.0}, "structure": {"cell": {"a": 5.32, "b": 5.471, "c": 6.068, "alpha": 60.04, "beta": 88.48, "gamma": 89.01}, "sites": [["Rb", "1a", 0, 0, 0], ["Fe", "1a", 0.5574, 0.3675, 0.3028], ["Sb", "1a", 0.4984, 0.6725, 0.6369], ["F", "1a", 0.2908, 0.3634, 0.1007], ["F", "1a", 0.3705, 0.0394, 0.639], ["F", "1a", 0.4509, 0.7721, 0.2404], ["F", "1a", 0.7718, 0.431, 0.5485], ["F", "1a", 0.7563, 0.973, 0.4372], ["F", "1a", 0.7433, 0.5879, 0.9242]], "relaxed_in": "r²SCAN+U (U = 2.5 eV on Fe)", "starting_structure": "a calculated one from the Alexandria database"}, "ground_state": {"method": "r²SCAN+U", "program": "dft", "energy_above_hull_meV_per_atom": 84, "magnetic_order": "ferromagnetic", "kind_of_order_is_decided_in_this_method": false}, "notes_on_the_results": {"notes": ["Every transition is moved up by 0.58 eV, which makes the least direct gap 4.13 eV, as in HSE06. The band gap in HSE06 is 4.06 eV, and without phonons nothing is absorbed between the two.", "The transition across r²SCAN+U's least direct gap, at the zone-boundary point k = (0, 0.5, 0.5), is forbidden or nearly so: its Kane energy 2|p|²/m is under 0.01 eV. The first transition at that point whose mean Kane energy is 1 eV or more lies 1.59 eV higher.", "Some polarisation reaches 1 per μm at 4.19 eV, but from 4.55 to 4.73 eV none does, and only at 5.79 eV do they all. The first polarisation lies at 21° from b and the last at 21° from a, 89° apart. In between, the strongest absorption falls back to 0.25 per μm, at 4.35 eV.", "Up to 11 eV, the mean ε₂, smoothed by 0.1 eV, has peaks of 2.1 at 6.2 eV, 2.1 at 7.4 eV, 1.6 at 8.0 eV and 1.8 at 9.5 eV.", "A weaker band lies below the main absorption, and the onset at 1 per μm may be either's.", "The remaining notes are on the crystal's structure and ground state.", "The crystal's relaxation moved far from the starting structure.", "The magnetic order is undecided, since the lowest states are too close to rank with confidence."]}, "run_times": {"this_property": ["HSE06 single point with band energies (9 atoms, 36 k-points, bands at 8 k-points, spin-polarised): 41 s on 16 vCPUs (Intel Xeon).", "r²SCAN+U single point with independent-particle optics (9 atoms, 294 k-points, 80 bands, k·p interpolation between the k-points, spin-polarised): 3.8 min on 16 vCPUs (Intel Xeon).", "r²SCAN+U single point with independent-particle optics (9 atoms, 294 k-points, 1 k-point for the optics, 23 empty bands, spin-polarised): 87 s on 16 vCPUs (AMD EPYC).", "Together these used 95 vCPU-minutes."]}}